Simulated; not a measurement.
{"formula": "K2V8O21", "space_group": "C2/m", "property": "spin–orbit splittings at the band edges", "method": {"name": "r²SCAN with spin–orbit coupling", "program": "dft", "known_error": "In our tests on 11 semiconductors with no atom heavier than tellurium, r²SCAN's split-off energies were typically 5% under the measured ones (in Carrier and Wei, arXiv:cond-mat/0403409), while its gaps are usually too narrow, and its spin splittings have had only one test against measurement (Sakano et al., arXiv:1205.3005)."}, "notes": ["The bands, and so the gap, were made self-consistent with spin–orbit coupling, with no atom moved.", "The crystal has an inversion, which with time reversal keeps every level twofold, so no band's spins are split.", "Coordinates of k are in the reciprocal axes of the conventional cell.", "The remaining notes are on the crystal's structure and ground state.", "The gap in r²SCAN is typically 20 to 30% too narrow, by our tests."], "values": {"r²SCAN_gap_without_the_coupling_eV": 1.37, "r²SCAN_gap_with_the_coupling_eV": 1.37, "valence_top_at": "near k = (0.01, 0.45, 0.04)", "conduction_bottom_at": "zone-boundary point k = (1, 0, 0)", "valence_spin_splitting_meV": 0, "valence_spin_splitting_coefficient_α_eV_Å": 0, "conduction_spin_splitting_meV": 0, "conduction_spin_splitting_coefficient_α_eV_Å": 0}, "structure": {"cell": {"a": 15.081, "b": 3.552, "c": 14.81, "beta": 91.24}, "sites": [["K", "4i", 0.4732, 0, 0.6881], ["V", "4i", 0.0896, 0, 0.9243], ["V", "4i", 0.1683, 0, 0.5208], ["V", "4i", 0.189, 0, 0.7289], ["V", "4i", 0.3117, 0, 0.9274], ["O", "2a", 0, 0, 0], ["O", "4i", 0.044, 0, 0.8254], ["O", "4i", 0.0943, 0, 0.442], ["O", "4i", 0.1127, 0, 0.6221], ["O", "4i", 0.1941, 0, 0.0342], ["O", "4i", 0.2132, 0, 0.8587], ["O", "4i", 0.2846, 0, 0.6865], ["O", "4i", 0.2912, 0, 0.4725], ["O", "4i", 0.3387, 0, 0.261], ["O", "4i", 0.3831, 0, 0.0492], ["O", "4i", 0.3876, 0, 0.8557]], "relaxed_in": "r²SCAN", "starting_structure": "a calculated one from the Materials Project"}, "ground_state": {"method": "r²SCAN", "program": "dft", "energy_above_hull_meV_per_atom": 6, "magnetic_order": "none"}, "notes_on_the_results": {"notes": ["Without the coupling, neither edge is a threefold level that lies clear of the other bands, so no split-off energy is given."]}, "run_times": {"this_property": ["r²SCAN+SOC single point with band energies (31 atoms, 40 k-points, with a search for the band edges over many further k-points): 32 s on 16 vCPUs (AMD EPYC)."]}}